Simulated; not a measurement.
{"film": "TaN", "face": "ε-TaN(10-11)", "precursor": "TaF5", "co_reactants": ["N2H4"], "about": "A calculated cycle of thermal atomic layer deposition (ALD), in growth on one face of the film itself, so it says nothing of nucleation on another material. Its values are calculated, and use a measurement only where they say so. The precursor and the process may never have been tried, and volatility wasn't calculated. * marks an adsorbed species, (g) a gas and (s) a solid. Formulas show which atoms are joined, and no multiple bonds.", "caveat": "In rev-vdW-DF2's tests of this slab with Cl, CO and an adatom, a finer k-mesh than the energies' moved an energy of adsorption by up to 0.02 eV (0.7%), a wider cell (where the site was the same) by 0.006 eV (0.3%), and more held layers by 0.03 eV (1.1%), where the percentages are of those energies' mean size. Vibrations are taken on a rigid slab, so by the reduced mass the stretch of a bond to one of its N, other than H's, can be a quarter or more too low. The film is taken to be this form of the crystal, though it may grow in another, or be amorphous.", "series": ["Thermal ALD on ε-TaN(10-11) with N2H4, in which the metal's precursor changes", "Thermal ALD on ε-TaN(10-11) from TaF5, in which the co-reactant changes", "Thermal ALD from TaF5 and N2H4, in which the film or its face changes"], "conditions": "TaF5 at 10 Pa for 2 s, then N2H4 at 100 Pa for 10 s, each followed by 5 s in vacuum. Single TaF5 units are in equilibrium with larger molecules, which are taken to land as such units with no barrier.", "method": {"slab": "The slab was cut from the crystal at rev-vdW-DF2's lattice (a = 5.210, c = 2.913 Å), and is 9.2 Å thick, with its lowest 58% of atoms held and N outermost. In rev-vdW-DF2 it had the lowest surface energy of 12 endings with the film's own formula, of 4 low-index faces that aren't polar, each in its smallest cell.", "dft": "Plane-wave PAW DFT in our DFT code. Each adsorbed fragment and each step was calculated alone on a slab about 11 to 14 Å wide. Learned potentials proposed poses and paths, and rev-vdW-DF2 gave the structures and the adsorbates' harmonic vibrations. r²SCAN+rVV10, optB88-vdW and RPBE are single points on those. optB88-vdW is close kin to rev-vdW-DF2, so their agreement shows little. RPBE has no dispersion, and can leave a molecule unbound on those structures, which acts as a false barrier to its landing, so its kinetics means little for bulky precursors.", "network": "The steps were listed by rule: the loss of each ligand, the scissions of small fragments, chosen transfers of H and of ligands, and the ways to volatile products. A step outside that list may be faster. A metal complex or silane that any of our cycles doses is taken only in the pose in which it lands, even where a step makes it on the face. Some have a form that is lower by 0.2 to about 2 eV, so such a step can be far too slow. On a nitride the metal can also take one NH3, or a fragment of it, which may have fewer H as ligands leave. It keeps that while its other ligands leave in one assumed order. The metal and its N then join a nitride as at a kink, bare or with one adsorbed O, or in the further run with one halogen, and nitrides can grow in every run. No N bridges two adsorbed metal atoms, and the slab's own N can be bonded to, but leaves only by way of the solid. An amine or a hydrazine gives the metal N only by breaking on the face. For crowding, species with only N, H and the metal count as a co-reactant's, whichever reactant brought their N.", "rates": "Harmonic transition-state theory, on the adsorbates' own modes less a saddle's lowest, with those under 50 cm⁻¹ raised to that, and ideal gases with their full entropy. There's no tunnelling, and equivalent paths count once. Diffusion and a molecule's landing in its adsorbed state are assumed to have no barrier. An atom joins or leaves a solid, with no barrier, as a bare adatom. On a flat face a lone one usually lies well above the solid, so the last ligand may leave more easily at a real step or island. A metal atom can also do so with one of the face's O, as at a kink, and in a further run with one halogen. Either can give etching, which may or may not be real. Where DFT's layers of a compound film's own elements, or of Al or Zn, gather into islands, atoms also pass straight between those and the solids, which can speed etching as well as growth, though a step's values are a lone adatom's. Other atoms first have to leave theirs.", "simulation": "Our own mean-field rate equations, with 15 sites a nm² and nothing fitted to measurements, ran from the clean face for up to 100 cycles. Residues can go on building up for thousands, so even a growth that isn't marked as still changing may later fall, or stop. By-products never return, one with a metal, Si or B but no C or H leaves no faster than its vapour pressure in that functional allows (where it isn't also a reactant, and the calculated solids and 100 Pa of O2 can make it up; RPBE's is often many powers of ten above the others', and can give false etching), and the face keeps its structure. In a cycle, residues stay on top and block the face, and a solid that their chemical potentials favour is only noted. The precursor was also run by itself, on the steps that all its cycles on this face share, and once more with its metal's carbides, nitrides, oxides and phosphides free to grow and one atomic layer of the film within reach. Any carbon of its own can also become graphite, with no barrier, in a third such run, and in no other. In those three its own O, and its N except on a nitride, are crowded as its other fragments are. No other solid has a surface of its own, so the model can miss the growth of an oxide that ends a real window. The cycles ended sooner only where they repeated exactly, or were very slow to integrate. Any others are marked as still changing if their deposit varied by over 5% plus 0.005 atoms a nm² in the last 30, unless they swing. A swing's mean can depend on the time steps. The metal and each calculated compound of the film's two elements can grow, with no barrier to nucleation or to mixing, though a bare metal atom reaches a compound only through its pure solid, and one atomic layer of the earlier film can react in each cycle, or in the whole of a reactant's run by itself. Many windows rest on that depth. Bare foreign adatoms that are under 1e-20 a site name no solid, unless the face also holds islands of them, or bare carbon chains.", "crowding": "A fragment's binding weakens as in DFT's layers of it, or of one with the same two or more atoms other than H, and steeply beyond the densest, which a small cell can make too sharp for a large ligand. Any other, and NH3, is raised by the layer's spreading pressure times its van der Waals footprint, and if it's volatile by at most its binding. Any attraction in DFT's layers is left out, unless single atoms gather into islands. A gas with a calculated vapour pressure counts as volatile above 1e-4 Pa, a sharp switch that can itself start or stop the growth. Only this cycle's own layers lend their curves, so another cycle on this face may crowd the same fragment differently. A molecule that may lie on top of the layer takes almost no room, so one that evaporates slowly can pile up past a layer. A metal complex's saddle is raised as its reactants are, and any other by the mean of its two sides. There are no hydrogen bonds between unlike species, so NH3 and H2O are hindered too much. In 5678 of our rev-vdW-DF2 calculations of a fragment or a saddle in a layer of another, made after this rule was chosen, the mean rise was 0.52 eV, and 0.80 eV by this rule, whose mean error was 0.50 eV (77% of the rises' mean size). 40% of those layers were of O, CO, Cl or F, and 75% on pure metals. A full layer can jam, since a step's products need their whole size in it, which can give a false lack of growth. Growth can be very sensitive to those sizes: making one residue 7% smaller cut one cycle's a hundredfold, and giving fragments that differ only in H their own sizes, in place of one, moved some onsets by over 200 K, in several functionals alike. The model also assumes that H crowds only H, that bare metal atoms crowd only each other, that a co-reactant's own O, N, halogen, Si, B, Al or Zn species crowd only each other (but for O beside a halide or oxide precursor), and that all the rest crowd each other. In DFT's layers those groups do crowd each other. The assumption stands in for a real layer's defects and for reactions on top of it, so the groups' amounts can add up to more than a real face holds. One further run has a single group."}, "checks_against_measurements": ["This model missed our pass mark against published processes (70% of each outcome right, and temperatures within 50 K, better than guessing their median and 75% in order). So did an earlier version, whose cases guided its changes. It ran at its own doses, on flat faces, and is fitted to no case, but wasn't built blind to any. Growth counted, self-limited or not, at any temperature that the paper tried, unless one foreign solid stayed favoured. The figures are rev-vdW-DF2's. Its new cases are too few for a pass. Of 6 processes that grew the metal, it grew it in 3, but all of those are just old cases with one more dose. In 6 that grew an oxide or a nitride, it grew no metal, but nothing else either. For 7 precursors, its temperatures of decomposition were a mean 219 K from the published ones (42% of the absolute temperature; +162 K with its sign), or 120 K (23%; +40 K) if their carbon can become graphite, against 85 K for guessing their median. Many of the published ones are only upper bounds, and one is disputed. On the old cases, which are no test of the changes, it grew the metal in 19 of the 24 that did (RPBE in 4, and rev-vdW-DF2 in 2 if every adsorbate crowds every other), and wrongly in 3 of the 11 that didn't. It was off by 78 K (16%; +58 K) in 18 lowest reported temperatures of growth, against 47 K for guessing, and by 267 K (50%; +255 K) in 8 of decomposition, or 126 K (24%; +37 K) with graphite, against 86 K. Temperatures outside 50 to 650 °C count as those ends, and without graphite 9 of the 15 precursors didn't decompose below 650 °C. Most of the processes that grew the metal burn the ligands of Ru, Rh or Ir, and none confirms the model's growth from a chloride, or of a silicide or an aluminide.", "The model also missed our pass mark on published processes for Co, Cu, Ni, Pt, W and four nitrides, with no silicide or aluminide among them. They were listed beforehand, but the model was then changed after runs on closely related cycles, and a few weren't calculated. In rev-vdW-DF2 it grew the metal in 13 of 15 that did (7 if every adsorbate crowds every other, and 4 in RPBE), though two of those were only a Cu precursor's own decomposition. The count stayed at 13 until more of nitrogen's steps were added, which made it 14, but that came after these results had been seen, so the gain is no test. It grew the metal in just 2 of 12 more that had been set aside as poorer tests. It grew a conducting nitride in 2 of 10 that did, and only from 450 °C. Of 28 that gave an oxide, another nitride or nothing, it wrongly grew the conductor in 11 (4 with that crowding), and nothing in 14. With O₂ or O₃ as the only co-reactant, all 12 processes of Co, Cu, Ni and W really gave oxides, but it gave the metal in 7. It was off by a mean 122 K (23% of the absolute temperature; +89 K with its sign) in 11 lowest reported temperatures of growth, most of all on the nitrides, against 79 K for guessing their median. In 11 temperatures of decomposition, many only bounds and none on Cu or Ni, it was off by 264 K (51%; +264 K), or 135 K (26%; +84 K) with graphite, against 66 K. Those figures count as 650 °C the 2 that didn't grow below that, and the 7 that didn't decompose (1 with graphite).", "Against the tabulated enthalpies of 26 whole reactions of 12 precursors (halides, carbonyls and RuO₄), for each molecule of precursor, the mean absolute error was 1.57 eV (47% of the mean size) in rev-vdW-DF2, 1.59 (47%) in r²SCAN+rVV10, 1.94 (57%) in optB88-vdW and 1.76 (52%) in RPBE. Every one was too far uphill in every method, so the methods' spread doesn't show this error. VASP repeated three of them in all but RPBE, and was a further 0.05 to 0.36 eV uphill (2% to 13% of the error). In rev-vdW-DF2, 93 differences between them of over 0.3 eV (5.1 on average) were 15% off, and 95% had the right sign. So rev-vdW-DF2 missed our pass mark (0.5 eV and 15%). For 3 that burn two precursors' ligands, the mean absolute error was 5.53 eV (8.9% of the mean size) in rev-vdW-DF2, 4.46 (7.1%) in r²SCAN+rVV10, 5.67 (9.1%) in optB88-vdW and 4.88 (7.8%) in RPBE. So rev-vdW-DF2 missed our pass mark (the same).", "Against 15 barriers of small molecules on Ru, Rh, Ir and NiAl, derived from measurements (three are those of functionals that match molecular beams, one of them RPBE), the mean absolute error was 0.41 eV (46% of the mean size) in rev-vdW-DF2, 0.50 (55%) in r²SCAN+rVV10, 0.35 (39%) in optB88-vdW and 0.16 (18%) in RPBE. On average rev-vdW-DF2 put the 7 from the gas 0.56 eV (77%) too low, the 5 splittings on the surface 0.29 eV (31%) too low and the 3 recombinations 0.28 eV (22%) too high. In rev-vdW-DF2, 29 differences between them of over 0.2 eV (0.87 on average) were 58% off, and 86% had the right sign. So rev-vdW-DF2 missed our pass mark (0.2 eV and 25%, with differences under 50% off and 85% right in sign). RPBE met it. Trends between faces are barely tested. No measured case had a halogen, a precursor or a large ligand, or was on Mo or a silicide.", "Against 9 binding energies of H, O and small molecules on Ru, Rh and Ir, derived from measurements, the mean absolute error was 0.33 eV (29% of the mean size) in rev-vdW-DF2, 0.49 (43%) in r²SCAN+rVV10, 0.33 (29%) in optB88-vdW and 0.29 (25%) in RPBE. In rev-vdW-DF2, all of them were too strong. RPBE's error is mostly that of NH₃ and two alkanes, which it binds too weakly or not at all. In rev-vdW-DF2, 7 differences between them of over 0.2 eV (0.61 on average) were 25% off, and 100% had the right sign. So rev-vdW-DF2 missed our pass mark (0.2 eV and 25%, with differences under 50% off and 85% right in sign). Trends between faces are barely tested. No measured case had a halogen, a precursor or a large ligand, or was on Mo or a compound."], "this_network": {"fragments": 59, "steps": {"with a saddle": 112, "with no saddle on their lowest proposed path": 5, "with an estimated top": 14, "dropped, since a fragment of theirs falls apart by itself": 3}, "layers": 7}, "how_steps_are_given": "Each functional's list is the reaction energy and the barrier (electronic, in eV), and log10 of the rate constant per second at 200, 300 and 400 °C. All are for the bare face, and count from reactants that lie apart, so crowding changes them. A rate is the constant times each reactant's coverage, and a landing's is for one site at its dose's pressure. The bonds and the prefactor are rev-vdW-DF2's, and the prefactor goes with the electronic barrier at 300 °C. The lists of fastest steps rank only scissions, chosen transfers and desorption, and not additions or most other reverse steps, which may be faster.", "cycle": {"simulation": "rev-vdW-DF2's at 400 °C", "outcome": "self-limited growth; a dose converts or removes nearly all of the main solid within reach, so the amounts may depend on that assumed depth", "its last cycle's balance for each Ta atom, to two figures, without traces but with side reactions, which an endless supply of gas can make huge": "TaF5(g) + 670000 N2H4(g) → 0.014 Ta4N5(s) + 0.1 Ta5N6(s) + 0.41 TaN(s) + 1.4e+06 H2(g) + 670000 N2(g) + 1.4 NH3(g) + 5 HF(g)", "doubt": "For its gases to leave at 400 °C, the model's crowding has to weaken their binding: HF's by at least 1.1 eV. On a real face they may stay, or react in another way.", "route": "One closed route along that cycle's net flows, for one unit of Ta5N6. Others run beside it, so its net reaction needn't be the balance.", "net": {"reaction": "5 TaF5(g) + 25/4 N2H4(g) → Ta5N6(s) + 13/4 N2(g) + 25 HF(g)", "electronic energy, and free energy at 200, 300 and 400 °C with each gas at 1 bar, in eV": {"rev-vdW-DF2": [11.26, -0.29, -2.39, -4.53], "r²SCAN+rVV10": [12.63, 1.08, -1.02, -3.16], "optB88-vdW": [12.26, 0.71, -1.39, -3.53], "RPBE": [13.52, 1.98, -0.13, -2.26]}, "agreement": "The functionals agree on the sign at 300 °C, where they differ by up to 2.26 eV, or 183% of its mean size."}, "doses": [{"dose": "TaF5", "sum": "5 TaF5(g) + 5 N* → 5 TaNF3* + 10 F*", "steps": [{"step": "TaF5(g) → TaF5*", "times": "5", "rev-vdW-DF2": [-3.34, 0.0, 3.7, 3.6, 3.6], "r²SCAN+rVV10": [-3.92, 0.0, 3.5, 3.6, 3.6], "optB88-vdW": [-3.49, 0.0, 3.7, 3.6, 3.6], "RPBE": [-2.04, 0.0, 3.7, 3.6, 3.6]}, {"step": "TaF5* → TaF4* + F*", "times": "5", "note": "Its lowest proposed path had no saddle. Any further barrier is the height of a pose on that path over the lowest one.", "rev-vdW-DF2": [-1.03, 0.11, 12.4, 12.7, 12.9], "r²SCAN+rVV10": [-1.05, 0.14, 12.1, 12.4, 12.7], "optB88-vdW": [-1.05, 0.11, 12.4, 12.7, 12.9], "RPBE": [-1.01, 0.02, 13.0, 13.1, 13.1], "log10_prefactor": 13.6}, {"step": "TaF4* + N* → TaNF4*", "times": "5", "rev-vdW-DF2": [-0.46, 0.91, 3.2, 4.9, 6.1], "r²SCAN+rVV10": [-0.46, 1.04, 1.8, 3.8, 5.1], "optB88-vdW": [-0.4, 0.95, 2.8, 4.6, 5.8], "RPBE": [-0.5, 0.95, 2.8, 4.6, 5.8], "bonds_at_the_saddle": "Ta–N 3.24 Å", "log10_prefactor": 12.9}, {"step": "TaNF4* → TaNF3* + F*", "times": "5", "rev-vdW-DF2": [-1.05, 0.25, 10.2, 10.6, 11.0], "r²SCAN+rVV10": [-1.07, 0.26, 10.0, 10.5, 10.9], "optB88-vdW": [-1.05, 0.24, 10.2, 10.7, 11.0], "RPBE": [-0.93, 0.26, 10.1, 10.6, 10.9], "bonds_at_the_saddle": "Ta–F 3.02 Å", "log10_prefactor": 12.8}]}, {"dose": "N2H4", "sum": "5 TaNF3* + 25/4 N2H4(g) + 10 F* → Ta5N6(s) + 13/4 N2(g) + 25 HF(g) + 5 N*", "steps": [{"step": "TaNF3* → TaNF2* + F*", "times": "5", "rev-vdW-DF2": [-0.57, 7.7, 8.6, 9.2], "r²SCAN+rVV10": [-0.49, 0.59, 6.5, 7.6, 8.4], "optB88-vdW": [-0.55, 0.46, 7.9, 8.8, 9.4], "RPBE": [-0.68, 0.21, 10.5, 10.9, 11.2], "bonds_at_the_saddle": "Ta–F 3.06 Å", "log10_prefactor": 12.8}, {"step": "TaNF2* → TaNF* + F*", "times": "5", "rev-vdW-DF2": [-0.1, 0.72, 5.4, 6.7, 7.6], "r²SCAN+rVV10": [-0.1, 0.68, 5.7, 7.0, 7.9], "optB88-vdW": [-0.12, 0.7, 5.5, 6.8, 7.7], "RPBE": [-0.29, 0.57, 6.9, 8.0, 8.7], "bonds_at_the_saddle": "Ta–F 3.03 Å", "log10_prefactor": 13.0}, {"step": "N2H4(g) → N2H4*", "times": "25/4", "rev-vdW-DF2": [-2.03, 0.0, 5.2, 5.1, 5.1], "r²SCAN+rVV10": [-2.23, 0.0, 5.2, 5.1, 5.1], "optB88-vdW": [-2.05, 0.0, 5.2, 5.1, 5.1], "RPBE": [-1.17, 0.0, 5.2, 5.1, 5.1]}, {"step": "TaNF* → TaN* + F*", "times": "5", "rev-vdW-DF2": [0.31, 0.97, 2.3, 4.1, 5.3], "r²SCAN+rVV10": [0.33, 1.01, 1.8, 3.7, 5.0], "optB88-vdW": [0.21, 0.87, 3.3, 4.9, 6.1], "RPBE": [0.31, 1.01, 1.9, 3.7, 5.1], "bonds_at_the_saddle": "Ta–F 2.76 Å", "log10_prefactor": 12.6}, {"step": "N2H4* → NH2NH* + H*", "times": "13/4", "rev-vdW-DF2": [-1.47, 0.51, 9.4, 10.1, 10.6], "r²SCAN+rVV10": [-1.53, 0.54, 9.2, 9.9, 10.4], "optB88-vdW": [-1.49, 0.53, 9.2, 9.9, 10.4], "RPBE": [-1.29, 0.5, 9.6, 10.3, 10.7], "bonds_at_the_saddle": "N–H 1.31 Å", "log10_prefactor": 14.6}, {"step": "N2H4* → 2 NH2*", "times": "3", "rev-vdW-DF2": [-3.77, 0.27, 11.2, 11.5, 11.8], "r²SCAN+rVV10": [-4.01, 0.33, 10.5, 11.0, 11.4], "optB88-vdW": [-3.88, 0.24, 11.5, 11.8, 12.1], "RPBE": [-3.75, 0.28, 11.0, 11.5, 11.8], "bonds_at_the_saddle": "N–N 1.72 Å", "log10_prefactor": 13.9}, {"step": "NH2NH* → NH2N* + H*", "times": "13/4", "rev-vdW-DF2": [-0.8, 0.87, 5.4, 6.8, 7.7], "r²SCAN+rVV10": [-0.84, 0.91, 5.0, 6.4, 7.4], "optB88-vdW": [-0.84, 0.89, 5.3, 6.7, 7.6], "RPBE": [-0.87, 0.81, 6.1, 7.3, 8.2], "bonds_at_the_saddle": "N–H 1.39 Å", "log10_prefactor": 14.4}, {"step": "NH2N* → NHN* + H*", "times": "13/4", "rev-vdW-DF2": [-1.22, 0.91, 4.5, 5.9, 6.9], "r²SCAN+rVV10": [-1.33, 0.98, 3.8, 5.3, 6.4], "optB88-vdW": [-1.19, 0.98, 3.8, 5.3, 6.4], "RPBE": [-0.9, 1.05, 3.0, 4.7, 5.9], "bonds_at_the_saddle": "N–H 1.32 Å", "log10_prefactor": 13.9}, {"step": "NHN* → N2* + H*", "times": "13/4", "rev-vdW-DF2": [-0.34, 1.31, 0.3, 2.6, 4.1], "r²SCAN+rVV10": [-0.34, 1.42, -0.8, 1.6, 3.3], "optB88-vdW": [-0.36, 1.37, -0.3, 2.0, 3.7], "RPBE": [-0.32, 1.31, 0.4, 2.6, 4.2], "bonds_at_the_saddle": "N–H 1.41 Å", "log10_prefactor": 14.1}, {"step": "N2* → N2(g)", "times": "13/4", "rev-vdW-DF2": [1.8, 1.8, -2.1, 1.2, 3.4], "r²SCAN+rVV10": [2.04, 2.04, -4.6, -0.9, 1.7], "optB88-vdW": [1.78, 1.78, -1.9, 1.3, 3.6], "RPBE": [0.93, 0.93, 7.2, 8.8, 10.0], "log10_prefactor": 17.0}, {"step": "TaN* → TaN(s), as at a kink, with no saddle by assumption", "times": "5", "reaction_energy_eV": {"rev-vdW-DF2": -1.39, "r²SCAN+rVV10": -1.53, "optB88-vdW": -1.29, "RPBE": -1.14}}, {"step": "NH2* → NH* + H*", "times": "6", "rev-vdW-DF2": [-0.64, 1.0, 4.3, 5.8, 6.9], "r²SCAN+rVV10": [-0.66, 1.03, 3.9, 5.5, 6.7], "optB88-vdW": [-0.66, 1.06, 3.6, 5.3, 6.5], "RPBE": [-0.55, 1.1, 3.2, 4.9, 6.2], "bonds_at_the_saddle": "N–H 1.44 Å", "log10_prefactor": 14.6}, {"step": "NH* → H* + N*", "times": "6", "rev-vdW-DF2": [-0.04, 1.58, -2.6, 0.1, 2.0], "r²SCAN+rVV10": [-0.03, 1.64, -3.1, -0.3, 1.6], "optB88-vdW": [-0.07, 1.62, -3.0, -0.2, 1.8], "RPBE": [-0.02, 1.62, -2.9, -0.2, 1.8], "bonds_at_the_saddle": "N–H 1.46 Å", "log10_prefactor": 14.1}, {"step": "5 TaN(s) + N* → Ta5N6(s)", "reaction_energy_eV": {"rev-vdW-DF2": 0.7, "r²SCAN+rVV10": 0.81, "optB88-vdW": 0.7, "RPBE": 0.83}}, {"step": "F* + H* → HF(g)", "times": "25", "note": "No minimum was found for HF*, whose pieces stand for it.", "rev-vdW-DF2": [3.33, 3.33, -20.2, -13.9, -9.6], "r²SCAN+rVV10": [3.6, 3.6, -23.0, -16.3, -11.6], "optB88-vdW": [3.43, 3.43, -21.2, -14.8, -10.3], "RPBE": [2.96, 2.96, -16.2, -10.7, -6.8], "log10_prefactor": 15.4}]}]}, "competing_reactions": {"fastest_steps_of_each_reactant_and_ligand": {"TaF5*": [{"step": "TaF5* → TaF4* + F*", "values": "as above"}, {"step": "TaF5* → TaF5(g)", "rev-vdW-DF2": [3.34, 3.34, -16.6, -10.6, -6.4], "r²SCAN+rVV10": [3.92, 3.92, -22.8, -15.7, -10.8], "optB88-vdW": [3.49, 3.49, -18.2, -11.9, -7.5], "RPBE": [2.04, 2.04, -2.8, 0.8, 3.3], "log10_prefactor": 18.8}, {"step": "TaF5* + H* → TaF4* + F* + H*", "note": "Its top isn't a converged saddle, but is held where a learned potential's was. No minimum was found for HF*, whose pieces stand for it.", "rev-vdW-DF2": [-1.03, -17.4, -12.0, -8.2], "r²SCAN+rVV10": [-1.05, 3.07, -18.8, -13.1, -9.1], "optB88-vdW": [-1.05, 3.04, -18.4, -12.8, -8.9], "RPBE": [-1.01, 3.07, -18.8, -13.1, -9.1], "log10_prefactor": 13.9}], "N2H4*": [{"step": "N2H4* → 2 NH2*", "values": "as above"}, {"step": "N2H4* → NH2NH* + H*", "values": "as above"}, {"step": "N2H4* → N2H4(g)", "rev-vdW-DF2": [2.03, 2.03, -3.4, 0.2, 2.7], "r²SCAN+rVV10": [2.23, 2.23, -5.5, -1.5, 1.2], "optB88-vdW": [2.05, 2.05, -3.6, 0.0, 2.5], "RPBE": [1.17, 1.17, 5.8, 7.8, 9.2], "log10_prefactor": 18.1}]}, "the_precursor_alone": {"about": "One dose and purge of the precursor on the clean face at 400 °C, in rev-vdW-DF2's simulation.", "gases_given_off_less_taken_up_per_nm2": {"TaF5(g)": -1.3, "TaF4(g)": 0.0089}, "left_on_each_nm2": {"F*": 6.6}, "one_of_its_routes": "TaN(s) + TaF5(g) → Ta2N(s) + 5 F*", "steps": [{"step": "TaF5(g) → TaF5*", "values": "as above"}, {"step": "TaF5* → TaF4* + F*", "values": "as above"}, {"step": "TaNF4* → TaNF3* + F*", "values": "as above"}, {"step": "TaNF3* → TaNF2* + F*", "values": "as above"}, {"step": "TaNF2* → TaNF* + F*", "values": "as above"}, {"step": "TaNF* → TaN* + F*", "values": "as above"}, {"step": "TaN* → TaN(s), as at a kink, with no saddle by assumption", "values": "as above"}, {"step": "2 TaN(s) → Ta2N(s) + N*", "reaction_energy_eV": {"rev-vdW-DF2": 0.68, "r²SCAN+rVV10": 0.75, "optB88-vdW": 0.69, "RPBE": 0.36}}, {"step": "TaF4* + N* → TaNF4*", "values": "as above"}]}, "by_thermodynamics": {"about": "Each reactant's most favourable overall reaction by itself or with the film, whatever its rate, among the calculated solids and this network's gases, by rev-vdW-DF2's free energy at 300 °C.", "TaF5": "none", "N2H4": {"reaction": "10 TaN(s) + N2H4(g) → 2 Ta5N6(s) + 2 H2(g)", "electronic energy, and free energy at 200, 300 and 400 °C with each gas at 1 bar, in eV": {"rev-vdW-DF2": [-1.92, -3.01, -3.12, -3.24], "r²SCAN+rVV10": [-1.81, -2.9, -3.02, -3.14], "optB88-vdW": [-2.19, -3.28, -3.4, -3.52], "RPBE": [-1.18, -2.27, -2.39, -2.51]}, "agreement": "The functionals agree on the sign at 300 °C, where they differ by up to 1.01 eV, or 34% of its mean size."}}, "decomposition_in_the_gas": {"method": "Single points in Gaussian bases in our DFT code, on PBE0-D3(BJ) structures, for the single steps that a search with the learned potential OrbMol-v2 found likeliest. Saddles have transition-state theory's rates, and bonds that break without one a ceiling, from rejoining at every collision. The rates are for 10 Pa of the vapour in 100 Pa of N2, and are forward ones alone, so less is lost where the products rejoin. Surfaces, chains and routes of several steps aren't counted, and can be far faster. Against 5 measured rates of silanes' and aluminium alkyls' eliminations at high pressure, the rates were off by a mean factor of 18.1 in ωB97M-V, 19.8 in PBE0-D3(BJ) and 86.0 in r²SCAN-D4. As free-energy barriers, in ωB97M-V, 8 differences between them of over 0.2 eV (0.68 on average) were 29% off, and 100% had the right sign. So ωB97M-V missed our pass mark (tenfold, with differences under 50% off and 85% right in sign). No transition metal's rate was checked, nor the slowing at low pressure. These rates aren't in the simulation.", "TaF5": {"fastest_at_400_°C": "TaF5 → TaF4 + F", "log10 of a ceiling on the calculated channels' forward rate per second at 200, 300 and 400 °C": {"ωB97M-V": [-45.5, -34.5, -26.7], "PBE0-D3(BJ)": [-44.6, -33.7, -26.1], "r²SCAN-D4": [-46.8, -35.5, -27.6], "ωB97M(2)": [-45.9, -34.7, -26.9], "CCSD(T)": [-46.9, -35.4, -27.5]}, "notes_on_the_results": {"doubts": ["The splitting of Ta2F10 or Ta3F15 isn't counted as decomposition. In ωB97M-V, 1.77% of the formula units in 10 Pa are single TaF5 at 100 °C, and 100% at 400 °C. The total lacks their reactions with each other, and the oligomers' own channels."]}}, "N2H4": {"fastest_at_400_°C": "N2H4 → 2 NH2", "doubts": ["The total lacks N2H4 → NHNH + H2, which has no rate but may be faster."], "log10 of a ceiling on the calculated channels' forward rate per second at 200, 300 and 400 °C": {"ωB97M-V": [-16.7, -11.6, -8.0], "PBE0-D3(BJ)": [-16.1, -11.1, -7.6], "r²SCAN-D4": [-13.5, -9.0, -5.9], "ωB97M(2)": [-16.8, -11.7, -8.1], "CCSD(T)": [-15.6, -10.7, -7.3]}}}}, "simulated_growth": {"about": "Simulated every 25 °C. Growth is the metal's atoms a nm² in the last cycle, and counts from 0.15. It's unlimited, as in chemical vapour deposition, if it's over 30 or if a dose of the precursor by itself still deposits over a quarter as much after 200 to 1,900 s of it, on the shared steps, which lack any traps or routes that this cycle's add. That deposit may then still be changing, by tenfold or more. What one reactant deposits otherwise is named at about that share, and etching is a net loss of the metal. Such rates assume an endless supply of gas. Self-limited growth needn't be saturated, since the cycle may clear the residues that stop a reactant by itself. A window is where growth is self-limited, the metal's share of the deposit is within 9 at.% of the film's, the precursor doesn't go on depositing with its residues, and no foreign solid is named. One is named only if it's favoured at the end of every dose (in unlimited growth, of the precursor's), among the elements and the incomplete set of compounds, nearly all binary, that were calculated. The face also has to hold over one atom a nm² of each of its foreign elements, even if only in whole ligands, so a solid may be favoured within a window too. Of several, the one that gains most for each of its atoms is named, though another may be more stable. All four functionals put every checked deposition from a halide, a carbonyl or RuO4 too far uphill, by about half of its enthalpy's mean size, so a lack of growth, or etching, may be false even where they agree.", "doubt": "On a nitride the model has only some of the states through which a real cycle may run, and the metal has to lose its halogens and organic ligands before it joins the film. That can decide the outcome, so a lack of growth may be false. At 425 °C in r²SCAN+rVV10; 425 °C in optB88-vdW; 500 °C in RPBE the deposit has over 1.25 N for each Ta, so it's partly or wholly a higher nitride, though within 9 at.% of TaN. In rev-vdW-DF2 at 400 °C more of the metal goes into Ta5N6 than into TaN. It counts as the film because the whole deposit is within 9 at.% of its composition. In rev-vdW-DF2 at 200 and 325 to 400 °C a dose converts or removes nearly all of the main solid in the one layer within reach, so with a deeper reach it might go on.", "rev-vdW-DF2": {"°C": [100, 150, 200, 250, 300, 350, 400], "Ta in a cycle": [0, 0, 0, 0, 0.0063, 0.1, 0.28], "N in a cycle": [0, 0, 0, 0, 0.0076, 0.12, 0.32], "Ta from the precursor alone": [0, 0, 0, 0, 0.017, 0.019, 0], "at_350_°C_where_the_cycles_give_no_growth": {"left_on_each_nm2": {"N*": 3.6, "TaNF3*": 2.5, "F*": 2.1, "H*": 0.63}, "most_limiting_step": "F* + H* → HF(g), in the dose and purge of N2H4. Its barrier on the bare face is 3.33 eV. Made ten times faster both ways, it raises the growth a few cycles later from 0.1 to 0.36, the most of 20 tried that pile up no residue. Over the last 20 of 200 more cycles the mean growth is 0.33 with that haste, and 0.1 without."}}, "r²SCAN+rVV10": {"°C": [100, 150, 200, 250, 300, 350, 400], "Ta in a cycle": [0, 0, 0, 0, 0, 0.0057, 0.091], "N in a cycle": [0, 0, 0.024, 0, 0, 0.0088, 0.13], "Ta from the precursor alone": [0, 0, 0, 0, 0, 0, 0.03], "at_400_°C_where_the_cycles_give_no_growth": {"left_on_each_nm2": {"N*": 3.6, "TaNF3*": 3.1, "F*": 0.87, "H*": 0.78}, "most_limiting_step": "F* + H* → HF(g), in the dose and purge of N2H4. Its barrier on the bare face is 3.60 eV. Made ten times faster both ways, it raises the growth a few cycles later from 0.091 to 0.34, the most of 21 tried that pile up no residue. Over the last 20 of 200 more cycles the mean growth is 0.34 with that haste, and 0.091 without."}}, "optB88-vdW": {"°C": [100, 150, 200, 250, 300, 350, 400], "Ta in a cycle": [0, 0, 0, 0, 0, 0.046, 0.24], "N in a cycle": [0, 0, 0, 0, 0, 0.073, 0.35], "Ta from the precursor alone": [0, 0, 0, 0, 0.018, 0.0099, 0], "at_350_°C_where_the_cycles_give_no_growth": {"left_on_each_nm2": {"N*": 3.6, "TaNF3*": 3.0, "F*": 0.61, "H*": 0.47}, "most_limiting_step": "F* + H* → HF(g), in the dose and purge of N2H4. Its barrier on the bare face is 3.43 eV. Made ten times faster both ways, it raises the growth a few cycles later from 0.046 to 0.21, the most of 23 tried that pile up no residue. Over the last 20 of 200 more cycles the mean growth is 0.21 with that haste, and 0.046 without."}}, "RPBE": {"°C": [100, 150, 200, 250, 300, 350, 400], "Ta in a cycle": [0, 0, 0, 0, 0.038, 0.099, 0.15], "N in a cycle": [0, 0.011, 0, 0.0079, 0.062, 0.16, 0.24], "Ta from the precursor alone": [0, 0, 0, 0.0095, -0.0074, -0.007, -0.019], "still_changing_in_the_last_cycle": "175 °C", "at_400_°C_where_the_cycles_give_no_growth": {"left_on_each_nm2": {"F*": 4.6, "N*": 3.6}, "most_limiting_step": "F* + H* → HF(g), in the dose and purge of N2H4. Its barrier on the bare face is 2.96 eV. Made ten times faster both ways, it raises the growth a few cycles later from 0.15 to 0.26, the most of 20 tried that pile up no residue. Over the last 20 of 200 more cycles the mean growth is 0.26 with that haste, and 0.15 without."}}, "rev-vdW-DF2, if every adsorbate crowds every other": {"50 to 325 °C": "no growth of TaN", "350 to 425 °C": "self-limited growth", "450 to 650 °C": "self-limited growth; a dose converts or removes nearly all of the main solid within reach, so the amounts may depend on that assumed depth"}, "rev-vdW-DF2, if a metal atom can join or leave the film with one halogen, as at a kink": {"50 to 175 °C": "no growth of TaN", "200 to 250 °C": "no growth of TaN; a dose converts or removes nearly all of the main solid within reach, so the amounts may depend on that assumed depth", "275 °C": "no growth of TaN", "300 to 350 °C": "self-limited growth", "375 to 625 °C": "self-limited growth; a dose converts or removes nearly all of the main solid within reach, so the amounts may depend on that assumed depth", "650 °C": "no growth of TaN; a dose converts or removes nearly all of the main solid within reach, so the amounts may depend on that assumed depth"}}, "one_simulated_cycle": {"about": "Cycle 14 of rev-vdW-DF2's simulation at 400 °C, on each nm². Only the largest amounts are given.", "doses": [{"dose": "TaF5", "gases_given_off_less_taken_up": {"TaF5(g)": -0.28, "N2(g)": 0.1, "HF(g)": 0.046}, "left_after_its_purge": {"F*": 7.1, "N*": 3.6, "TaNF3*": 0.26}, "change_in_solids": {"TaN(s)": 2.3, "Ta5N6(s)": -0.42, "Ta4N5(s)": -0.03}}, {"dose": "N2H4", "gases_given_off_less_taken_up": {"H2(g)": 380000, "N2H4(g)": -190000, "N2(g)": 190000, "HF(g)": 1.4, "NH3(g)": 0.39}, "left_after_its_purge": {"F*": 6.7, "N*": 3.6, "H*": 0.064}, "change_in_solids": {"TaN(s)": -2.2, "Ta5N6(s)": 0.45, "Ta4N5(s)": 0.034}}]}, "simulated_window_up_to_400_°C": {"rev-vdW-DF2": "375 to 400 °C", "r²SCAN+rVV10": "none", "optB88-vdW": "none", "RPBE": "none", "agreement": "The functionals disagree on whether there is one.", "rev-vdW-DF2, if every adsorbate crowds every other": "350 to 400 °C", "rev-vdW-DF2, if a metal atom can join or leave the film with one halogen, as at a kink": "300 to 400 °C", "self-limited growth, without the window's other conditions": {"rev-vdW-DF2": "375 to 400 °C", "r²SCAN+rVV10": "none", "optB88-vdW": "375 to 400 °C", "RPBE": "none"}}}